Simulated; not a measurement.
{"formula": "MnCN2", "space_group": "R-3m", "property": "surface energy and band edges", "of": {"face": "(0 1 -1 2)", "termination": "N, with MnC at 0.46 Å beneath it as cut"}, "method": {"name": "r²SCAN on a slab, with HSE06 for the band edges that are marked so", "program": "dft", "known_error": "Magnets with a gap are untested, and on ten faces of other crystals ionisation energies were on average 0.8 eV too low in r²SCAN and 0.4 eV off in HSE06, and up to 1.7 and 1.1 too low."}, "notes": ["The slab was started in the crystal's magnetic order, and no other was tried at the face.", "The band edges are the crystal's own, and leave out the face's states in the gap.", "The moments are sizes, for each element's outermost atoms, however deep those lie. Each is within a sphere whose radius is about 0.4 of its atom's shortest bond, so a change in that bond at the face changes the value by that alone.", "The cut breaks 11.7 Mn–N (2.24 Å) bonds per nm², for the two new faces together.", "The slab's atoms weren't shaken in DFT, so any distortion that orders the orbitals at the face may have been missed. In our tests with a U on six faces whose ions have a choice of orbitals, shaking lowered two surface energies, by 12 and 23%.", "The slab is bare and stoichiometric. A learned potential (PET-OMat) chose its cut and starting positions, from which r²SCAN relaxed it, with its middle held. A reconstruction may have been missed.", "The remaining notes are on the crystal's structure and ground state.", "A real form can lie above another if it is made at high pressure or temperature. DFT can also misrank two forms, as r²SCAN puts rutile above anatase, and hcp Co above bcc.", "r²SCAN can choose the wrong magnetic order, or give one to a crystal that really has none."], "caution": "The crystal's structure or ground state is in some doubt; see the notes after the results.", "values": {"surface_energy_J_per_m2": 0.43, "ionisation_energy_eV": 4.62, "electron_affinity_eV": 2.7, "ionisation_energy_hse06_eV": 5.27, "electron_affinity_hse06_eV": 1.94, "gap_at_face_eV": 1.72, "filled_surface_states_above_valence_top_eV": 0.21, "tensile_surface_stress_averaged_over_directions_N_per_m": 0.5, "outer_atoms_move_out_from_slab_middle_A": {"N": -0.16}, "moment_within_spheres_of_topmost_atoms_μB": {"Mn": 4.1}, "their_moment_within_spheres_in_the_crystal_μB": {"Mn": 4.19}}, "structure": {"cell": {"a": 3.325, "c": 14.279}, "sites": [["Mn", "3a", 0, 0, 0], ["C", "3b", 0, 0, 0.5], ["N", "6c", 0, 0, 0.4139]], "relaxed_in": "r²SCAN", "starting_structure": "a measured one from the Crystallography Open Database", "slab": {"atoms": 48, "thickness_A": 16.0, "surface_cell": {"a": 3.32, "b": 10.26, "gamma": 90.0}}}, "ground_state": {"method": "r²SCAN", "program": "dft", "energy_above_hull_meV_per_atom": 6, "magnetic_order": "antiferromagnetic"}, "notes_on_the_results": {"notes": ["The remaining notes are on the crystal's structure and ground state.", "The crystal lies 6 meV per atom above another structure of this formula, one from our own calculations in space group P6_3/mmc.", "Without a U, the gap in r²SCAN of a compound with moments on an open d shell can be several times too narrow."]}, "run_times": {"this_property": ["The learned potential PET-OMat, first guess at the structure, which DFT may not use (8 atoms): 15 s on 4 vCPUs (AMD EPYC).", "The learned potential PET-OMat, screening and relaxations of candidate slabs, 3 runs (at most 96 atoms): from 48 s (1 face) to 7.1 min (13 faces) on 16 vCPUs, summing to 9.3 min.", "r²SCAN relaxation in a fixed cell, 6 runs (spin-polarised, cell with vacuum): from 18 s (56 atoms, 6 k-points, 4 steps) to 38 s (64 atoms, 10 k-points, 4 steps) on 16 vCPUs (AMD EPYC), summing to 2.5 min.", "r²SCAN single point, 7 runs (spin-polarised, cell with vacuum): from 11 s (32 atoms, 14 k-points) to 53 s (88 atoms, 12 k-points) on 16 vCPUs (AMD EPYC), summing to 2.7 min.", "r²SCAN single point, 5 runs (spin-polarised): from 9 s (8 atoms, 126 k-points) to 25 s (40 atoms, 4 k-points, cell with vacuum) on 4 vCPUs (AMD EPYC), summing to 83 s.", "r²SCAN single point with band energies, 3 runs (spin-polarised, cell with vacuum): from 43 s (48 atoms, 14 k-points, bands at 23 k-points) to 96 s (88 atoms, 12 k-points, bands at 22 k-points) on 16 vCPUs (AMD EPYC), summing to 3.3 min.", "r²SCAN single point with band energies (8 atoms, 100 k-points, bands at 1 k-point, spin-polarised): 5 s on 4 vCPUs (AMD EPYC).", "HSE06 single point with band energies (8 atoms, 100 k-points, bands at 5 k-points, spin-polarised): 10 s on 16 vCPUs (AMD EPYC).", "HSE06 single point, 3 runs (spin-polarised, cell with vacuum): from 78 s (32 atoms, 8 k-points) to 3.2 min (56 atoms, 6 k-points) on 16 vCPUs (AMD EPYC), summing to 6.0 min.", "Together these used 6.5 vCPU-hours.", "These runs were for 3 cuts of its faces together."]}}